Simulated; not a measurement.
{"formula": "Cd5Te4S", "space_group": "R3m", "property": "dielectric response", "method": {"name": "r²SCAN perturbation theory for the field, and r²SCAN+rVV10 finite displacements for the vibrations, at 0 K", "program": "dft", "known_error": "In our tests against measurements, in r²SCAN, electronic permittivities of main-group and closed-shell compounds were typically 4% too high (65 crystals), and static ones under 20 were 4% off (85, mostly measured at room temperature)."}, "notes": ["In our tests on crystals that have gaps under 1.5 eV and no Pb or Bi, the electronic permittivity was up to 40% off.", "The indices and the reflectance, at normal incidence, hold well below the gap and above the vibrations, and the polarisability is by Clausius and Mossotti's relation. A single permittivity is a mean over directions, and the single index and the reflectance follow from the mean electronic permittivity. The principal indices are listed lowest first, and the birefringence is their spread.", "Tensors have x along a and y in the plane of a and b, and a Born tensor is that of the atom at its site's listed position, with a row for each direction of the field. An element's sites are numbered in the structure's order.", "The listed frequencies are harmonic, at Γ and transverse, with each degenerate set given once. Stability away from Γ wasn't calculated.", "The static permittivity is for a cell that keeps its shape, so it leaves out any part from a piezoelectric strain.", "The values leave out spin–orbit coupling.", "The remaining notes are on the crystal's structure and ground state.", "Without spin–orbit coupling, a narrow gap in r²SCAN+rVV10 of a compound of Sb, Te, Hg or Tl can be too wide as well as too narrow.", "With spin–orbit coupling a gap in r²SCAN+rVV10 is usually too narrow, so it needn't be nearer the real one than the gap without."], "caution": "Some of these results are doubtful; see the notes after them.", "structure": {"cell": {"a": 4.513, "c": 55.361}, "sites": [["Cd", "3a", 0, 0, 0], ["Cd", "3a", 0, 0, 0.1949], ["Cd", "3a", 0, 0, 0.3898], ["Cd", "3a", 0, 0, 0.5974], ["Cd", "3a", 0, 0, 0.7923], ["Te", "3a", 0, 0, 0.1441], ["Te", "3a", 0, 0, 0.5466], ["Te", "3a", 0, 0, 0.7416], ["Te", "3a", 0, 0, 0.949], ["S", "3a", 0, 0, 0.3441]], "relaxed_in": "r²SCAN+rVV10", "starting_structure": "a calculated one from the Materials Project"}, "values": {"static_permittivity": 10.7, "electronic_permittivity": 7.29, "ionic_permittivity": 3.36, "refractive_index": 2.7, "principal_refractive_indices": [2.696, 2.696, 2.706], "birefringence": 0.01, "reflectance_below_the_gap": 0.211, "electronic_polarisability_Å3_per_formula_unit": 52.6, "static_permittivity_tensor": [[10.8, 0, 0], [0, 10.8, 0], [0, 0, 10.4]], "electronic_permittivity_tensor": [[7.27, 0, 0], [0, 7.27, 0], [0, 0, 7.32]], "born_charges_e": [{"site": "Cd1", "mean": 2.41, "tensor": [[2.39, 0, 0], [0, 2.39, 0], [0, 0, 2.44]]}, {"site": "Cd2", "mean": 2.14, "tensor": [[2.14, 0, 0], [0, 2.14, 0], [0, 0, 2.13]]}, {"site": "Cd3", "mean": 2.28, "tensor": [[2.21, 0, 0], [0, 2.21, 0], [0, 0, 2.4]]}, {"site": "Cd4", "mean": 2.11, "tensor": [[2.13, 0, 0], [0, 2.13, 0], [0, 0, 2.08]]}, {"site": "Cd5", "mean": 2.15, "tensor": [[2.15, 0, 0], [0, 2.15, 0], [0, 0, 2.17]]}, {"site": "Te1", "mean": -2.14}, {"site": "Te2", "mean": -2.13, "tensor": [[-2.14, 0, 0], [0, -2.14, 0], [0, 0, -2.1]]}, {"site": "Te3", "mean": -2.13, "tensor": [[-2.1, 0, 0], [0, -2.1, 0], [0, 0, -2.19]]}, {"site": "Te4", "mean": -2.08, "tensor": [[-2.08, 0, 0], [0, -2.08, 0], [0, 0, -2.07]]}, {"site": "S", "mean": -2.62, "tensor": [[-2.57, 0, 0], [0, -2.57, 0], [0, 0, -2.72]]}], "infrared_active_frequencies_cm-1": [20, 21, 25, 33, 60, 65, 105, 111, 146, 146, 147, 148, 149, 152, 160, 166, 181, 272], "permittivity_that_each_adds": [0.0, 0.0, 0.0, 0.01, 0.02, 0.0, 0.02, 0.0, 0.73, 1.32, 0.2, 0.11, 0.04, 0.06, 0.05, 0.0, 0.64, 0.15], "other_optical_frequencies_cm-1": [], "highest_polar_longitudinal_frequency_cm-1": 281}, "ground_state": {"method": "r²SCAN+rVV10", "program": "dft", "energy_above_hull_meV_per_atom": 31, "magnetic_order": "none"}, "notes_on_the_results": {"notes": ["The least direct gap is only 0.70 eV in r²SCAN, whose gaps are usually too narrow, so the electronic permittivity and the figures that follow from it may be too large. In our tests r²SCAN's ε∞ was 7% above measurement in GaAs, but 29% in Cu₂O, whose band edge has d states.", "Of the 3.36 that the ions add to the mean permittivity, 1.32 comes from the vibration at 146 cm⁻¹ (kinetic energy 52% Cd and 47% Te), 0.73 from that at 146 cm⁻¹ (53% Te and 47% Cd) and 0.64 from that at 181 cm⁻¹ (82% S and 16% Cd). The polar vibrations' mean frequency, weighted by what each adds and taken over inverse squares, is 155 cm⁻¹. That leaves out those under 146 cm⁻¹, which together add only 0.06.", "The lowest optical vibration's kinetic energy is 52% Cd and 47% Te, and the highest one's 85% S and 14% Cd."]}, "run_times": {"this_property": ["r²SCAN+rVV10 finite-difference Γ-point phonons with their ground state (10 atoms, 128 k-points): 2.3 min on 16 vCPUs (AMD EPYC).", "r²SCAN DFPT permittivity and Born charges with their ground state (10 atoms, 128 k-points, further k-points of its own for the field's response): 8.9 min on 4 vCPUs (Intel Xeon 6975P-C).", "Together these used 72 vCPU-minutes."]}}